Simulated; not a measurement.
{"formula": "Cs2NaCdF6", "space_group": "Fm-3m", "property": "plasma frequency and Fermi velocity", "method": {"name": "r²SCAN", "program": "The DFT code and BoltzTraP2 26.3.1", "known_error": "In our tests on 28 metals, its plasma frequencies missed the measured ones by 13% in the median and were mostly too high, most of all in the magnets Fe and FeSn, at 1.7 and 2.6 times the measured."}, "notes": ["BoltzTraP2 interpolated the bands from 120 irreducible k-points. The sums over the Fermi surface are at 300 K, without spin–orbit coupling. The plasma frequency is Drude's, unscreened. All electrons are taken to have one mean free path λ, which isn't calculated. Correlations that make electrons heavier are left out.", "These are the figures of the magnetic order that is given, and can change much with that order.", "The remaining notes are on the crystal's structure and ground state.", "Without a U, r²SCAN can turn an insulating oxide or halide with moments into a metal.", "r²SCAN can give a metal moments that are too large, or that the real one lacks, and can choose the wrong order."], "caution": "The crystal's structure or ground state is in some doubt; see the notes after the results.", "values": {"plasma_frequency_eV": 0.7, "rms_fermi_velocity_1e5_m_per_s": 0.66, "resistivity_times_mean_free_path_1e-16_ohm_m2": 78.6, "spin_polarisation_of_current_percent": -100}, "structure": {"cell": {"a": 8.916}, "sites": [["Cs", "8c", 0.25, 0.25, 0.25], ["Na", "4a", 0, 0, 0], ["Cd", "4b", 0.5, 0.5, 0.5], ["F", "24e", 0.2591, 0, 0]], "relaxed_in": "r²SCAN", "starting_structure": "a calculated one from the Alexandria database"}, "ground_state": {"method": "r²SCAN", "program": "dft", "energy_above_hull_meV_per_atom": 4, "magnetic_order": "ferromagnetic"}, "notes_on_the_results": {"notes": ["The mean plasma frequency is 0.00 eV for the majority spin and 0.70 eV for the minority spin, which add in squares. In these sums the two spins have 0.00 and 0.76 states per eV and atom. With one relaxation time, the current's spin polarisation is 100%, in favour of the minority spin.", "The remaining notes are on the crystal's structure and ground state.", "The Cd ions lie on a symmetry axis and, by a rough count from the net moment, may have their d level partly filled. Uniform strains that split it led to no clearly lower state, but no run started from a Jahn–Teller distortion that alternates from ion to ion. So r²SCAN could have missed a gap that needs such a distortion, or an order of the orbitals or charges."]}, "run_times": {"this_property": ["r²SCAN single point with band energies (10 atoms, 8×8×8 k-mesh, bands at 22 k-points, spin-polarised): 22 s on 4 vCPUs (Intel Xeon).", "r²SCAN single point with band energies, 4 runs (10 atoms, 8×8×8 k-mesh, spin-polarised): from 9 s (bands at 56 k-points) to 19 s (bands at 320 k-points) on 16 vCPUs (AMD EPYC), summing to 51 s.", "BoltzTraP2, band interpolation and Boltzmann transport, 3 runs (10 atoms, 2 bands): from 2 s (22 irreducible k-points) to 3 s (120 irreducible k-points) on 4 vCPUs (AMD EPYC), summing to 8 s.", "Together these used 16 vCPU-minutes."]}}